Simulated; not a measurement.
{"step": "hfac* + HCOOH* → Hhfac* + HCOO*", "abbreviations": {"Hhfac": "hexafluoroacetylacetone (enol), C5H2O2F6", "hfac": "hexafluoroacetylacetonate, C5HO2F6"}, "face": "Ir(111)", "about": "Part of a network of reactions for the thermal atomic layer deposition of Ir on itself. The slab was cut from the crystal at rev-vdW-DF2's lattice (a = 3.859 Å), and is 11.1 Å thick, with its lowest 67% of atoms held. In rev-vdW-DF2's tests of this slab with Cl, CO and an adatom, a finer k-mesh than the energies' moved an energy of adsorption by up to 0.02 eV (1.0%), a wider cell (where the site was the same) by 0.05 eV (2.3%), and more held layers by 0.06 eV (2.9%), where the percentages are of those energies' mean size.", "method": "Plane-wave PAW DFT in our DFT code. rev-vdW-DF2 made the structures and vibrations, from starts that learned potentials proposed, and r²SCAN+rVV10, optB88-vdW and RPBE are single points on those structures. optB88-vdW is close kin to rev-vdW-DF2, so their agreement shows little, and RPBE has no dispersion, so it binds large fragments too weakly. A star marks what is adsorbed. Each fragment is alone in its cell on a clean face, where a film that grows is crowded and rough. Energies are electronic, with no zero-point energy unless they say so. The slab is Ir150, with its lowest 100 atoms held, in a cell of 1.61 nm² by 30 Å, with a dipole correction. Its k-mesh is 2×2 shifted for structures and 3×3 shifted for energies, which are extrapolated from a Gaussian smearing of 0.2 eV. Each energy had a search for lower electronic states. rev-vdW-DF2's also tested for a magnet, and the other methods have spin only where it found one. Wavenumbers are with the slab held still, so by the reduced mass the stretch of a bond to one of its atoms is too low, by up to about half where that atom is much the lighter. Reactants and products are each at their lowest found, and apart, from runs that aren't among those timed here. Atoms count as bonded within 1.22 times the sum of their covalent radii plus 0.1 Å, and hollows of different stacking aren't told apart.", "search": "The learned potential PET-MAD began 18 scans and 40 guesses with the bonds half made, and refined the lowest, which it also tried at 24 other places. Another learned potential climbed from 32 copies of the lowest tops. DFT tried 2 of the lowest paths, and a lower one may exist. Moves between sites and conformers are taken to be faster than the step. One calculator jumped between all these structures, which is the likely cause of any warning on its trajectory's energy.", "known_errors": ["Against 15 barriers of small molecules on Ru, Rh, Ir and NiAl, derived from measurements (three are those of functionals that match molecular beams, one of them RPBE), the mean absolute error was 0.41 eV (46% of the mean size) in rev-vdW-DF2, 0.50 (55%) in r²SCAN+rVV10, 0.35 (39%) in optB88-vdW and 0.16 (18%) in RPBE. On average rev-vdW-DF2 put the 7 from the gas 0.56 eV (77%) too low, the 5 splittings on the surface 0.29 eV (31%) too low and the 3 recombinations 0.28 eV (22%) too high. In rev-vdW-DF2, 29 differences between them of over 0.2 eV (0.87 on average) were 58% off, and 86% had the right sign. So rev-vdW-DF2 missed our pass mark (0.2 eV and 25%, with differences under 50% off and 85% right in sign). RPBE met it. Trends between faces are barely tested. No measured case had a halogen, a precursor or a large ligand, or was on Mo or a silicide.", "A random 162 steps were searched again on PET-MAD alone, about three times as hard and from another seed. In rev-vdW-DF2 its top was over 0.1 eV lower (about 14% of a typical barrier) in 24, and that much higher in 11. Only 10 of the lower ones were converged saddles that lead to the products, and those were at most 0.5 eV lower.", "As a test of the program alone, VASP made r²SCAN+rVV10 single points on the same structures for 1099 steps of smaller fragments without spin. Its barriers differed from our DFT code's by a mean 0.004 eV (0.6% of their mean size), and by at most 0.03."], "outcome": "The top is a saddle that was converged on DFT's forces, with a negative curvature along its mode. DFT relaxations from its two sides gave the structures before and after it. Those could stop at 0.05 eV/Å, so either may be a shelf and no true minimum.", "top_above_the_reactants_eV": {"rev-vdW-DF2": -0.07, "r²SCAN+rVV10": 0.0, "optB88-vdW": -0.14, "RPBE": -0.2, "range": "0.20 eV, 195% of their mean size (0.14 eV without RPBE)"}, "reaction_energy_eV": {"rev-vdW-DF2": -0.65, "r²SCAN+rVV10": -0.75, "optB88-vdW": -0.65, "RPBE": -0.51, "range": "0.24 eV, 38% of their mean size (0.10 eV without RPBE)", "signs": "agree"}, "rates": {"about": "By transition-state theory, at kT/h over the highest in free energy of the top and the two sides, with no tunnelling, diffusion or count of equivalent paths. Where two fragments meet, a constant is per site, and is to be multiplied by both coverages. The adsorbate's atoms vibrate harmonically on a rigid slab, with imaginary modes and those under 50 cm⁻¹ raised to that, which understates the entropy of what is loosely bound.", "°C": [200, 300, 400], "forward": {"rev-vdW-DF2_zero_point_change_to_the_top_eV": -0.06, "rev-vdW-DF2_prefactor_over_the_top_at_300_°C_per_s": "2.5e+12", "log10_rate_constant_per_s": {"rev-vdW-DF2": [13.0, 13.1, 13.1], "r²SCAN+rVV10": [13.0, 12.9, 12.9], "optB88-vdW": [13.0, 13.1, 13.1], "RPBE": [13.0, 13.1, 13.1], "range": [0.0, 0.2, 0.2], "range_without_RPBE": [0.0, 0.2, 0.2]}}, "backward": {"rev-vdW-DF2_zero_point_change_to_the_top_eV": -0.11, "rev-vdW-DF2_prefactor_over_the_top_at_300_°C_per_s": "2.6e+13", "log10_rate_constant_per_s": {"rev-vdW-DF2": [7.6, 8.8, 9.7], "r²SCAN+rVV10": [6.5, 7.8, 8.7], "optB88-vdW": [7.6, 8.8, 9.7], "RPBE": [9.1, 10.1, 10.8], "range": [2.6, 2.3, 2.1], "range_without_RPBE": [1.1, 1.0, 1.0]}}}, "in_rev-vdW-DF2": {"apart": {"hfac*": "O to 1 Ir; C to 1 Ir (×3); O to 2 Ir", "HCOOH*": "O to 1 Ir", "HCOO*": "O to 1 Ir (×2)", "Hhfac*": "O to 1 Ir; C to 1 Ir (×3)"}, "along_the_path": {"before": {"eV_against_the_top_on_the_structures_mesh": -0.04, "parting_O18–H19_Å": 1.05, "forming_O6–H19_Å": 1.47, "bonded": "O to 1 Ir (×3); C to 1 Ir (×2)"}, "top": {"eV_against_the_top_on_the_structures_mesh": 0.0, "parting_O18–H19_Å": 1.26, "forming_O6–H19_Å": 1.16, "bonded": "O to 1 Ir (×3); C to 1 Ir (×2)"}, "after": {"eV_against_the_top_on_the_structures_mesh": -0.32, "parting_O18–H19_Å": 2.63, "forming_O6–H19_Å": 0.98, "bonded": "O to 1 Ir (×4); C to 1 Ir (×2)"}}, "at_the_top": {"bonds_to_the_slab_Å": {"O1–Ir(s)": [2.11], "C3–Ir(s)": [2.18], "C5–Ir(s)": [2.13], "O6–Ir(s)": [2.08], "O15–Ir(s)": [2.11]}, "own_bonds_Å": {"O1–C2": 1.26, "C2–C3": 1.45, "C3–C5": 1.54, "C5–O6": 1.44, "C5–C7": 1.54, "C7–F8": 1.36, "C7–F9": 1.35, "C7–F10": 1.35, "C2–C11": 1.55, "C11–F12": 1.35, "C11–F13": 1.34, "C11–F14": 1.35, "O15–C16": 1.27, "C16–O18": 1.26, "O6–H19": 1.16}, "bader_charge_e": -1.01, "bader_charges_e": {"O1": -1.04, "C2": 0.83, "C3": -0.1, "C5": 0.38, "O6": -1.01, "C7": 1.75, "F8": -0.61, "F9": -0.64, "F10": -0.64, "C11": 1.78, "F12": -0.61, "F13": -0.62, "F14": -0.62, "O15": -1.1, "C16": 1.6, "O18": -1.17}, "work_function_eV": {"clean": 5.75, "with_it": 5.68}, "d_band_centre_of_the_bonded_atoms_when_clean_eV": -2.13, "largest_move_of_a_slab_atom_Å": 0.13, "wavenumbers_cm-1": "203i 22 30 55 62 68 74 78 110 123 147 178 184 209 218 243 266 270 292 322 352 418 453 465 480 498 523 541 561 602 676 692 705 709 740 825 828 950 976 979 988 1062 1084 1093 1115 1141 1153 1188 1215 1308 1356 1364 1481 1509 1664 2936 3016", "structure_Å": "O1 0.00 0.00 2.12; C2 -0.61 1.00 2.59; C3 -0.48 2.37 2.18; H4 -1.14 3.03 2.76; C5 0.93 2.98 2.04; O6 0.75 4.40 2.01; C7 1.87 2.70 3.23; F8 1.28 3.10 4.39; F9 2.16 1.39 3.35; F10 3.03 3.38 3.12; C11 -1.57 0.67 3.77; F12 -0.94 0.92 4.94; F13 -1.95 -0.61 3.75; F14 -2.68 1.45 3.71; O15 -1.23 7.41 2.18; C16 -1.31 6.65 3.19; H17 -1.71 7.15 4.09; O18 -1.01 5.43 3.31; H19 -0.13 4.87 2.60; Ir(s) 0.33 0.01 0.04; Ir(s) -1.09 2.38 0.09; Ir(s) 1.67 2.44 0.12; Ir(s) 0.35 4.80 0.00; Ir(s) -1.06 7.14 0.09"}}, "notes": ["Whatever has over nine atoms other than H is in a wider cell than the rest. Each energy is taken against its own cell's clean slab.", "In rev-vdW-DF2, optB88-vdW, RPBE the top lies below the reactants or the products, so the barrier is only the rise to the higher of those."], "notes_on_the_results": {"doubts": ["The minimum just before the top, with the reactants side by side, lies 0.11 eV below them apart, so the barrier from there is that much higher."]}, "run_times": ["a search for a fragment's poses with the learned potential PET-MAD (164 atoms): 2,078 s on 16 vCPUs (Intel Xeon).", "a search for a step's saddles with the learned potential PET-MAD (169 atoms): 1,902 s on 16 vCPUs (AMD EPYC).", "rev-vdW-DF2 search for a saddle and its ends in our DFT code, with the learned potential PET-MAD choosing the steps (169 atoms): 2,849 s on 16 vCPUs (AMD EPYC).", "rev-vdW-DF2 relaxation of a slab in our DFT code (150 atoms): 177 s on 16 vCPUs (AMD EPYC).", "a run of our DFT code that needed more memory, 2 runs (150 to 169 atoms): 260 to 637 s each on 16 vCPUs (AMD EPYC, Intel Xeon).", "rev-vdW-DF2 single point on a slab in our DFT code, with a search for lower electronic states, 2 runs (150 to 169 atoms): 962 to 5,707 s each on 32 vCPUs (AMD EPYC, Intel Xeon).", "r²SCAN+rVV10 single point on a slab in our DFT code, with a search for lower electronic states, 2 runs (150 to 169 atoms): 475 to 1,094 s each on 16 vCPUs (AMD EPYC).", "optB88-vdW single point on a slab in our DFT code, with a search for lower electronic states, 2 runs (150 to 169 atoms): 189 to 312 s each on 16 vCPUs (AMD EPYC).", "RPBE single point on a slab in our DFT code, with a search for lower electronic states, 2 runs (150 to 169 atoms): 123 to 383 s each on 16 vCPUs (AMD EPYC, Intel Xeon).", "rev-vdW-DF2 single point on a slab in our DFT code, with a search for lower electronic states (150 atoms): 111 s on 16 vCPUs (AMD EPYC).", "searches for saddles and their ends with a learned potential, and not DFT (169 atoms): 34 s on one shared H100.", "rev-vdW-DF2 force constants of an adsorbate by finite differences in our DFT code, 4 runs (169 atoms): 1,726 to 5,721 s each on 16 vCPUs (AMD EPYC, Intel Xeon)."]}